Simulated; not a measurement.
{"material": "amorphous Hf₀.₇Lu₀.₃O₁.₈₅ on monolayer MoSe₂", "family": "amorphous insulators on monolayer channels", "design": {"channel": "MoSe2", "host": "Hf", "guest": "Lu", "share": 0.3, "nitrogen": 0}, "what": "one periodic stack of amorphous Hf₀.₇Lu₀.₃O₁.₈₅ and monolayer MoSe₂, with two interfaces", "formula": "Hf28Lu12Mo12H8O78Se24", "method": "A stack is periodic, with one perfect trigonal prismatic sheet of 12 formula units between the two faces of a film of the insulator. The film was melted and quenched alone by the learned potential PET-MAD, with every mass set to 25 u, and four hydrogens on each face, which extra anions balance (two H₂O in an oxide). Restraints kept it within 21 Å, the anions apart, and each hydrogen on an anion near its face. That potential, with D3's dispersion, laid the sheet on the film and set the stack's height. Then r²SCAN+rVV10 relaxed its atoms for up to about eight steps at Γ, and r²SCAN at one other k-point lined up the sheet and the film's middle by the potentials at their atoms. The insulator's edges are medians over 6 cells of the glass alone, which PET-MAD quenched and r²SCAN relaxed. They are from PBE0 with 1/ε∞ of exact exchange, in one snapshot of PET-MAD's zero-point and 300 K vibrations. The sheet is cut from the 2H crystal, as r²SCAN+rVV10 relaxes that. Its edges are the free sheet's in HSE06, each moved as spin–orbit coupling moves r²SCAN's. The code is our DFT code, but for the crystal, the spin–orbit shifts and the glass's ε∞, which are VASP's.", "check_against_measurements": {"summary": "This method failed its check, against 20 barriers for holes by photoemission on MoS₂ and WS₂ of one or more layers. A change of insulator was 1.31 eV off (root mean square), where 0.5 was allowed and predicting no change gives 1.28. The values were 1.0 eV off, and the worst, one each of TiO₂ and ZnO, 2.5 eV. Three changes of channel on silica were 0.95 eV off, against 0.57. Six conduction edges by internal photoemission were from 0.4 eV too low to 1.4 eV too high. These figures are from before hydrogen was tethered to the anions in the melt. The channel's gap, which the barrier for electrons subtracts, is unchecked, as are the density, the permittivity and the bonds.", "properties": {}}, "caveats": ["The barriers rest on the dipoles of the film's faces, which the potential and the assumed amount of hydrogen set, and the standard errors leave that out. The potential feels no long-range field, and nothing keeps a film unpolarised. So a stack's barriers are for the film's middle, between faces whose own can differ by 2 eV. An insulator that is grown on a sheet may meet it quite differently, and its screening of the sheet's gap isn't included.", "A stack has a gap if r²SCAN gives it over 0.3 eV at its one k-point. The others are averaged in, and the mean is unsound if they are the majority.", "By our own rule, a cell is partly crystallised if its cations' strongest Bragg peak is over half a perfect crystal's. Glassy ones have 0.15 to 0.4 of it, and some lie between.", "The hybrid's gaps of these glasses can miss those of real films by about 2 eV either way. Silica's is 9.9 eV against a measured 8.9 (Afanas'ev and Stesmans, 2000).", "The quick quench leaves defects in some films, such as molecules of water, or silicon with under four anions."], "this_stack": {"electron_barrier_ev": 2.858, "hole_barrier_ev": 1.444, "r2scan_gap_at_one_k_point_ev": 1.98}, "mean_of_all_stacks": {"electron_barrier_ev": 2.2, "hole_barrier_ev": 2.101, "percent_with_a_gap": 100.0}, "partly_crystallised": false, "strongest_bragg_peak_of_the_cations": 0.236, "closest_pair_across_without_hydrogen": {"atoms": "Se–O", "angstrom": 2.99}, "hydrogens_on_no_anion": 0, "oxygens_with_two_or_more_hydrogens": 0, "quench_ps": 14.7, "structure_from_learned_potential": {"lattice_angstrom": [[11.46, 0.0, 0.0], [-5.73, 9.924, 0.0], [0.0, 0.0, 23.369]], "sites_fractional": [["Mo", 0.163, 0.6403, 0.071], ["Se", 0.8293, 0.3077, 0.9999], ["Se", 0.832, 0.3089, 0.142], ["Mo", 0.3323, 0.976, 0.0717], ["Se", 0.9975, 0.6425, 0.0002], ["Se", 0.9971, 0.6408, 0.1414], ["Mo", 0.1658, 0.1449, 0.0707], ["Se", 0.8303, 0.8083, 0.0018], ["Se", 0.8333, 0.8103, 0.1435], ["Mo", 0.3341, 0.4755, 0.0707], ["Se", 0.9967, 0.1402, 0.9996], ["Se", 0.9998, 0.1442, 0.1418], ["Mo", 0.4993, 0.8081, 0.0734], ["Se", 0.1649, 0.4746, 0.9998], ["Se", 0.1639, 0.4709, 0.1388], ["Mo", 0.4979, 0.3084, 0.0715], ["Se", 0.1638, 0.976, 0.0014], ["Se", 0.1656, 0.9784, 0.1414], ["Mo", 0.6645, 0.642, 0.0729], ["Se", 0.3331, 0.3097, 0.9995], ["Se", 0.3319, 0.3092, 0.1422], ["Mo", 0.8318, 0.9761, 0.0723], ["Se", 0.501, 0.6443, 0.0013], ["Se", 0.4973, 0.6401, 0.1435], ["Mo", 0.6646, 0.1421, 0.0719], ["Se", 0.3337, 0.8065, 0.0026], ["Se", 0.3274, 0.807, 0.1428], ["Mo", 0.831, 0.4745, 0.0713], ["Se", 0.4986, 0.142, 0.0008], ["Se", 0.4975, 0.1422, 0.1427], ["Mo", 0.9978, 0.8086, 0.0718], ["Se", 0.6646, 0.4766, 0.0012], ["Se", 0.6645, 0.474, 0.1426], ["Mo", 0.9956, 0.3064, 0.07], ["Se", 0.6643, 0.9743, 0.0017], ["Se", 0.6656, 0.9766, 0.1433], ["O", 0.7268, 0.9828, 0.3804], ["Hf", 0.4041, 0.2278, 0.6839], ["O", 0.4042, 0.6558, 0.8261], ["O", 0.0407, 0.5236, 0.5554], ["Hf", 0.3658, 0.5202, 0.4301], ["Lu", 0.4719, 0.816, 0.5442], ["Hf", 0.8586, 0.1014, 0.7689], ["Hf", 0.7233, 0.2635, 0.7143], ["O", 0.9286, 0.9931, 0.4904], ["O", 0.7229, 0.6031, 0.6618], ["O", 0.2503, 0.7822, 0.5572], ["O", 0.1563, 0.7094, 0.3483], ["O", 0.8902, 0.8248, 0.3554], ["Hf", 0.8653, 0.8291, 0.8111], ["O", 0.3765, 0.6474, 0.5991], ["Hf", 0.8273, 0.9025, 0.4176], ["O", 0.1996, 0.8731, 0.7873], ["O", 0.1755, 0.0897, 0.3011], ["Lu", 0.0698, 0.6884, 0.5016], ["Lu", 0.0499, 0.2653, 0.6353], ["O", 0.2308, 0.0577, 0.5347], ["O", 0.8393, 0.1858, 0.6731], ["O", 0.7653, 0.9355, 0.8205], ["O", 0.2162, 0.8624, 0.4456], ["Hf", 0.0491, 0.1912, 0.4689], ["Hf", 0.5328, 0.3782, 0.3539], ["O", 0.2521, 0.146, 0.7386], ["O", 0.7431, 0.4178, 0.5212], ["O", 0.495, 0.6453, 0.713], ["O", 0.159, 0.6214, 0.7713], ["O", 0.0087, 0.5938, 0.6595], ["O", 0.3933, 0.0711, 0.6308], ["O", 0.1265, 0.2706, 0.5468], ["Lu", 0.5914, 0.1914, 0.5622], ["Lu", 0.8275, 0.5303, 0.6029], ["O", 0.4364, 0.3642, 0.618], ["O", 0.727, 0.19, 0.5036], ["Hf", 0.5955, 0.4618, 0.491], ["O", 0.683, 0.4198, 0.4157], ["Lu", 0.5333, 0.5924, 0.6251], ["Hf", 0.6956, 0.5481, 0.7408], ["Hf", 0.865, 0.1748, 0.3455], ["O", 0.8013, 0.7253, 0.4569], ["O", 0.841, 0.9272, 0.7157], ["O", 0.6666, 0.8084, 0.6002], ["O", 0.3584, 0.6838, 0.4702], ["Hf", 0.7476, 0.9737, 0.6482], ["O", 0.9848, 0.0859, 0.3838], ["O", 0.0366, 0.0022, 0.7873], ["Lu", 0.1958, 0.9143, 0.6009], ["O", 0.1807, 0.4704, 0.6682], ["O", 0.241, 0.1627, 0.8625], ["O", 0.8672, 0.0405, 0.2749], ["O", 0.9069, 0.7068, 0.7637], ["O", 0.0737, 0.8724, 0.6763], ["O", 0.6675, 0.5933, 0.5546], ["O", 0.0673, 0.2867, 0.3137], ["O", 0.2564, 0.8008, 0.6673], ["O", 0.5277, 0.9089, 0.8406], ["O", 0.405, 0.7984, 0.7456], ["O", 0.173, 0.3742, 0.4218], ["O", 0.6826, 0.1874, 0.3891], ["O", 0.2866, 0.9169, 0.8921], ["Hf", 0.301, 0.2588, 0.5556], ["O", 0.6975, 0.1321, 0.2851], ["O", 0.212, 0.1659, 0.4399], ["O", 0.9767, 0.8456, 0.8779], ["O", 0.0469, 0.1987, 0.7251], ["O", 0.2753, 0.4207, 0.7843], ["O", 0.5721, 0.9825, 0.6157], ["O", 0.7761, 0.205, 0.787], ["O", 0.3694, 0.9493, 0.283], ["O", 0.6959, 0.3201, 0.6339], ["Lu", 0.3112, 0.7903, 0.8275], ["O", 0.0451, 0.8043, 0.2538], ["O", 0.3973, 0.439, 0.5078], ["Hf", 0.2953, 0.5709, 0.7374], ["Hf", 0.0742, 0.7184, 0.7265], ["Lu", 0.9861, 0.9399, 0.2834], ["O", 0.4698, 0.0084, 0.498], ["Hf", 0.1819, 0.2292, 0.7968], ["Hf", 0.5199, 0.1046, 0.3256], ["Lu", 0.8219, 0.8067, 0.5433], ["O", 0.6976, 0.5439, 0.3146], ["O", 0.3253, 0.619, 0.366], ["Hf", 0.6365, 0.0337, 0.4478], ["Hf", 0.1835, 0.2202, 0.3538], ["O", 0.9089, 0.3754, 0.357], ["Lu", 0.8418, 0.6305, 0.3869], ["O", 0.6512, 0.8821, 0.4848], ["O", 0.5182, 0.3838, 0.7327], ["O", 0.5484, 0.5348, 0.4184], ["O", 0.5438, 0.2717, 0.2904], ["O", 0.9383, 0.0392, 0.6206], ["Hf", 0.1607, 0.9686, 0.8501], ["Hf", 0.3291, 0.0662, 0.4607], ["O", 0.6424, 0.9649, 0.7227], ["Hf", 0.1829, 0.6193, 0.613], ["Hf", 0.8159, 0.3519, 0.4429], ["Hf", 0.3163, 0.7752, 0.4044], ["Hf", 0.0513, 0.0263, 0.6932], ["Hf", 0.4548, 0.9526, 0.6854], ["O", 0.9523, 0.5577, 0.4361], ["O", 0.2005, 0.1673, 0.6361], ["Hf", 0.5808, 0.8002, 0.7792], ["O", 0.4326, 0.174, 0.3888], ["O", 0.4676, 0.2545, 0.5111], ["O", 0.4744, 0.9459, 0.3879], ["O", 0.67, 0.6782, 0.7976], ["O", 0.9045, 0.2236, 0.4377], ["Hf", 0.1957, 0.7839, 0.2706], ["Lu", 0.1157, 0.4839, 0.3388], ["O", 0.5202, 0.135, 0.7233], ["O", 0.7878, 0.4422, 0.7444], ["O", 0.9732, 0.7507, 0.5612], ["O", 0.364, 0.3879, 0.3486], ["O", 0.0021, 0.2026, 0.8355], ["O", 0.1522, 0.587, 0.2554], ["H", 0.1467, 0.5433, 0.2192], ["H", 0.7759, 0.9944, 0.2611], ["H", 0.7176, 0.5179, 0.2784], ["H", 0.716, 0.1602, 0.2459], ["H", 0.5881, 0.0047, 0.8396], ["H", 0.9922, 0.2753, 0.8507], ["H", 0.3406, 0.9605, 0.9253], ["H", 0.3954, 0.5738, 0.8414]]}, "structure_after_r2scan": {"lattice_angstrom": [[11.46, 0.0, 0.0], [-5.73, 9.924, 0.0], [0.0, 0.0, 23.369]], "sites_fractional": [["Mo", 0.1359, 0.6185, 0.0695], ["Se", 0.8022, 0.2844, 0.9978], ["Se", 0.8053, 0.2862, 0.1405], ["Mo", 0.3048, 0.954, 0.0704], ["Se", 0.971, 0.6199, 0.9978], ["Se", 0.9694, 0.618, 0.1404], ["Mo", 0.1387, 0.123, 0.0685], ["Se", 0.8038, 0.7855, 0.999], ["Se", 0.8074, 0.7876, 0.1421], ["Mo", 0.307, 0.4533, 0.0691], ["Se", 0.9696, 0.1174, 0.997], ["Se", 0.9725, 0.1209, 0.1404], ["Mo", 0.4718, 0.7856, 0.0717], ["Se", 0.1383, 0.4525, 0.9979], ["Se", 0.1363, 0.4486, 0.1376], ["Mo", 0.471, 0.2863, 0.0702], ["Se", 0.1383, 0.9543, 0.9992], ["Se", 0.1373, 0.9572, 0.1397], ["Mo", 0.6387, 0.6203, 0.071], ["Se", 0.307, 0.2882, 0.9976], ["Se", 0.3047, 0.2868, 0.1411], ["Mo", 0.8053, 0.9528, 0.0701], ["Se", 0.474, 0.622, 0.9992], ["Se", 0.4709, 0.6179, 0.1422], ["Mo", 0.6377, 0.1185, 0.0703], ["Se", 0.3059, 0.7852, 0.0005], ["Se", 0.3014, 0.7856, 0.1418], ["Mo", 0.8045, 0.4524, 0.0691], ["Se", 0.4722, 0.1201, 0.9995], ["Se", 0.4714, 0.12, 0.1417], ["Mo", 0.9712, 0.7861, 0.0696], ["Se", 0.6374, 0.454, 0.9991], ["Se", 0.6386, 0.452, 0.1414], ["Mo", 0.969, 0.2834, 0.0681], ["Se", 0.6371, 0.951, 0.9995], ["Se", 0.6395, 0.9533, 0.1421], ["O", 0.7416, 0.9795, 0.3841], ["Hf", 0.4135, 0.2271, 0.6847], ["O", 0.4078, 0.6735, 0.8308], ["O", 0.0594, 0.5308, 0.5569], ["Hf", 0.3692, 0.5248, 0.4385], ["Lu", 0.4699, 0.8313, 0.5455], ["Hf", 0.8535, 0.1254, 0.7653], ["Hf", 0.7118, 0.2941, 0.7216], ["O", 0.9402, 0.9888, 0.4855], ["O", 0.7203, 0.6088, 0.6648], ["O", 0.2559, 0.7995, 0.5597], ["O", 0.1637, 0.7037, 0.3484], ["O", 0.9223, 0.824, 0.3514], ["Hf", 0.8694, 0.8567, 0.8092], ["O", 0.3886, 0.6737, 0.6064], ["Hf", 0.8532, 0.9031, 0.4101], ["O", 0.193, 0.8814, 0.7871], ["O", 0.1838, 0.0843, 0.296], ["Lu", 0.0796, 0.6964, 0.5039], ["Lu", 0.0301, 0.2883, 0.6368], ["O", 0.2369, 0.0638, 0.5315], ["O", 0.8332, 0.2021, 0.6797], ["O", 0.7652, 0.9572, 0.8178], ["O", 0.2268, 0.8666, 0.445], ["Hf", 0.0644, 0.1892, 0.468], ["Hf", 0.5415, 0.3735, 0.3528], ["O", 0.2649, 0.1792, 0.7387], ["O", 0.752, 0.4235, 0.5226], ["O", 0.4955, 0.6424, 0.7166], ["O", 0.1591, 0.632, 0.7708], ["O", 0.012, 0.6112, 0.6562], ["O", 0.4073, 0.081, 0.6278], ["O", 0.1346, 0.2687, 0.5467], ["Lu", 0.6014, 0.1966, 0.5644], ["Lu", 0.824, 0.5413, 0.6039], ["O", 0.4347, 0.3712, 0.6261], ["O", 0.7424, 0.1968, 0.5064], ["Hf", 0.6041, 0.4635, 0.4912], ["O", 0.6954, 0.4226, 0.4161], ["Lu", 0.5353, 0.6015, 0.6266], ["Hf", 0.7085, 0.5676, 0.7443], ["Hf", 0.8792, 0.1737, 0.3468], ["O", 0.7993, 0.7191, 0.4506], ["O", 0.852, 0.9484, 0.717], ["O", 0.6843, 0.8143, 0.6058], ["O", 0.3547, 0.688, 0.4742], ["Hf", 0.7537, 0.9829, 0.6482], ["O", 0.0004, 0.0895, 0.3816], ["O", 0.0492, 0.0227, 0.7865], ["Lu", 0.1939, 0.9316, 0.6041], ["O", 0.1835, 0.4843, 0.6697], ["O", 0.2406, 0.1762, 0.8637], ["O", 0.8765, 0.0244, 0.2768], ["O", 0.9061, 0.7281, 0.7646], ["O", 0.0665, 0.8821, 0.679], ["O", 0.6718, 0.5954, 0.5556], ["O", 0.0765, 0.2856, 0.3116], ["O", 0.2548, 0.8172, 0.67], ["O", 0.5255, 0.9282, 0.8366], ["O", 0.4051, 0.7997, 0.7433], ["O", 0.1856, 0.376, 0.4199], ["O", 0.6972, 0.1867, 0.3908], ["O", 0.288, 0.928, 0.8914], ["Hf", 0.3085, 0.2627, 0.5594], ["O", 0.7116, 0.1231, 0.2868], ["O", 0.2265, 0.1695, 0.4349], ["O", 0.9763, 0.8682, 0.8777], ["O", 0.0527, 0.22, 0.7234], ["O", 0.2808, 0.4372, 0.7902], ["O", 0.5844, 0.9951, 0.6133], ["O", 0.7595, 0.2156, 0.7889], ["O", 0.3841, 0.9415, 0.2865], ["O", 0.6972, 0.3302, 0.6364], ["Lu", 0.3099, 0.8029, 0.8244], ["O", 0.0654, 0.7943, 0.2472], ["O", 0.4074, 0.4506, 0.5151], ["Hf", 0.2969, 0.5799, 0.7391], ["Hf", 0.066, 0.7246, 0.7271], ["Lu", 0.002, 0.9292, 0.2755], ["O", 0.4838, 0.0191, 0.4984], ["Hf", 0.1816, 0.2447, 0.7984], ["Hf", 0.5359, 0.1016, 0.3287], ["Lu", 0.8154, 0.8075, 0.5381], ["O", 0.7101, 0.5428, 0.3145], ["O", 0.3416, 0.6225, 0.3701], ["Hf", 0.6559, 0.0365, 0.4515], ["Hf", 0.1968, 0.2184, 0.3487], ["O", 0.9237, 0.3757, 0.3598], ["Lu", 0.8591, 0.6259, 0.385], ["O", 0.6529, 0.8834, 0.4943], ["O", 0.5665, 0.3693, 0.7347], ["O", 0.5343, 0.5136, 0.4186], ["O", 0.5655, 0.268, 0.2914], ["O", 0.948, 0.0731, 0.6227], ["Hf", 0.1612, 0.9823, 0.8502], ["Hf", 0.3403, 0.0696, 0.4614], ["O", 0.641, 0.9654, 0.7202], ["Hf", 0.1904, 0.6376, 0.6162], ["Hf", 0.8277, 0.3528, 0.4443], ["Hf", 0.3264, 0.7784, 0.4046], ["Hf", 0.0607, 0.0478, 0.6928], ["Hf", 0.46, 0.9569, 0.6833], ["O", 0.9659, 0.5584, 0.4387], ["O", 0.2131, 0.1424, 0.633], ["Hf", 0.5809, 0.8106, 0.7805], ["O", 0.4479, 0.1745, 0.3893], ["O", 0.4758, 0.2617, 0.5137], ["O", 0.4922, 0.9445, 0.3916], ["O", 0.6756, 0.6966, 0.7993], ["O", 0.9148, 0.2187, 0.4389], ["Hf", 0.2144, 0.7762, 0.2707], ["Lu", 0.1324, 0.4811, 0.3424], ["O", 0.5117, 0.1257, 0.7252], ["O", 0.8264, 0.4836, 0.7447], ["O", 0.973, 0.7583, 0.5591], ["O", 0.3751, 0.3769, 0.3354], ["O", 0.9986, 0.2209, 0.832], ["O", 0.1848, 0.5845, 0.2569], ["H", 0.1788, 0.5335, 0.2228], ["H", 0.7857, 0.9871, 0.263], ["H", 0.7271, 0.5154, 0.2779], ["H", 0.7304, 0.16, 0.2487], ["H", 0.5858, 0.0242, 0.8328], ["H", 0.9842, 0.2779, 0.8577], ["H", 0.3614, 0.9841, 0.9166], ["H", 0.3904, 0.5857, 0.8428]]}, "definitions": "The barrier for holes is the channel's valence edge less the insulator's, and that for electrons is the insulator's conduction edge less the channel's. By our own rule, the glass's valence edge passes over one filled level for every 20 anions, which in oxides usually puts it 0.2 to 0.7 eV under the highest, and with nitrogen can put it further. Its conduction edge passes over up to as many empty levels that are spread over fewer than ten atoms.", "run_times": ["r²SCAN and HSE06 on the channel in our DFT code, 2 runs (3 to 12 atoms): 10 to 58 s each on 16 vCPUs (AMD EPYC).", "melt, quench and vibrations of the glass with PET-MAD, 6 runs (97 atoms): 1,562 to 2,015 s each on 4 vCPUs (AMD EPYC).", "r²SCAN relaxation of the glass in our DFT code, 6 runs (97 atoms): 125 to 621 s each on 16 vCPUs (AMD EPYC, Intel Xeon).", "levels of the glass in our DFT code, once with HSE06 and twice with dielectric-dependent PBE0, 6 runs (97 atoms): 399 to 731 s each on 16 vCPUs (AMD EPYC, Intel Xeon).", "melt and quench of the film with PET-MAD, 16 runs (126 atoms): 710 to 1,511 s each on 4 vCPUs (AMD EPYC, Intel Xeon).", "relaxation of the sheet on the film with PET-MAD and D3, 16 runs (162 atoms): 271 to 607 s each on 4 vCPUs (AMD EPYC, Intel Xeon).", "r²SCAN+rVV10 relaxation of the stack in our DFT code, 16 runs (162 atoms): 100 to 324 s each on 16 vCPUs (AMD EPYC, Intel Xeon)."]}